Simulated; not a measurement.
{"formula": "La3Ru2Cu", "space_group": "P4/mmm", "property": "optical response and colour of a metal", "method": {"name": "r²SCAN", "program": "dft", "known_error": "In our tests on 21 metals, its reflectance near 633 nm missed the measured one by 4 percentage points in the median, but by 19 to 28 in copper, TiN and AuAl₂, and in an earlier test by 38 in VN."}, "notes": ["The spectrum is that of independent particles, without local fields or spin–orbit coupling. The free electrons' damping isn't calculated, but taken as 0.1 eV. The transitions between bands are smeared by 0.1 eV, and their lifetimes, which would smooth peaks and dips, are left out.", "A reflectance is a flat surface's at normal incidence, and the colour is that of its mirror reflection in daylight. They and ε are means over polarisations. The film is free-standing and has that mean ε, and the sunlight is AM1.5G. The sphere is far smaller than the wavelength, and a value for a range is a mean over photon energy.", "r²SCAN misplaces the f levels of La, so the transitions from or to them are unreliable.", "The lowest plasmon is taken as the first energy at which ε₁ rises through zero with an ε₂ under 2, or under 5 if that zero is sharp. The strongest peak of energy loss can lie far higher. Over 8 eV ε₁ often grazes zero, so the plasmon can be many eV wide, and another zero could have counted. Its energy hasn't been tested against measurement."], "structure": {"cell": {"a": 3.517, "c": 11.171}, "sites": [["La", "1a", 0, 0, 0], ["La", "2g", 0, 0, 0.3212], ["Ru", "2h", 0.5, 0.5, 0.1691], ["Cu", "1d", 0.5, 0.5, 0.5]], "relaxed_in": "r²SCAN", "starting_structure": "a calculated one from the Alexandria database"}, "values": {"unscreened_plasma_energy_of_free_electrons_eV": 3.76, "least_unscreened_plasma_energy_over_polarisations_eV": 3.4, "polarisation_of_plasmon_and_onset": "across c", "lowest_plasmon_eV": 11.03, "interband_onset_eV": null, "reflectance_percent": {"450 nm": 54, "550 nm": 57, "633 nm": 56, "650 nm": 56}, "permittivity_at_633_nm": {"ε1": 0.33, "ε2": 23}, "interband_ε2": {"0.5 eV": 54, "0.75 eV": 42, "1 eV": 41, "1.25 eV": 35, "1.5 eV": 29, "2 eV": 23, "3 eV": 16, "5 eV": 8.1}, "colour_CIELAB": {"L*": 80, "a*": -1, "b*": 1, "C*": 2}, "sunlight_absorbed_by_an_opaque_piece_percent": 40, "daylight_through_a_10_nm_film_percent": 19, "width_of_hyperbolic_range_eV": 0.0, "absorption_of_a_small_sphere_in_water_um2_per_um3": {"400 to 700 nm": 13, "700 to 1350 nm": 4.7}, "mean_interband_ε2_from_800_to_2500_nm": 39}, "ground_state": {"method": "r²SCAN", "program": "dft", "energy_above_hull_meV_per_atom": 108, "magnetic_order": "none"}, "notes_on_the_results": {"notes": ["The free electrons' plasma energy is 3.76 eV (3.9 across c and 3.4 along c). The plasmon is given for light polarised across c, where the crystal conducts best. That polarisation's ε₁ first rises through zero at 1.58 eV, but with an ε₂ of 23 that is too damped to count as a plasmon. The lowest zero that is sharp, or has little loss, is the plasmon at 11.03 eV.", "For light polarised across c, the ε₂ of the transitions between bands is already over 1 at 0.3 eV, the lowest energy that is looked at, so no onset is given. A clear window, in which it stays under 1 just above the plasmon, is looked for only where the plasmon lies under 5 eV.", "At 633 nm, by axis, ε is 0.67 + 24i across c and −0.37 + 22i along c.", "The absorption of a small sphere of it in water has no strong, clear peak between 0.5 and 5 eV, but rises to 65 μm² per μm³ by 5 eV. The sphere's plasmon needs ε₁ near −3.5 and a small ε₂.", "From 0.52 eV to 1.43 eV, ε₁ is negative for one polarisation and positive for another, and that is the widest of several such stretches. But to count as hyperbolic it has to be larger in size than ε₂ in both, and no such range is 0.05 eV wide. Within that stretch it comes nearest at 0.60 eV, where ε is −31 + 67i across c and 14 + 28i along c."]}, "run_times": {"this_property": ["r²SCAN single point with independent-particle optics (6 atoms, 432 k-points, 129 bands, k·p interpolation between the k-points): 83 s on 4 vCPUs (AMD EPYC)."]}}